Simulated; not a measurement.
{"formula": "LiBaBO3", "space_group": "P2_1/c", "property": "elastic stiffness", "method": {"name": "r²SCAN, from the stresses under strains of about 1% with the atoms relaxed, at 0 K", "program": "dft", "known_error": "In our tests of r²SCAN on semiconductors and insulators without moments, the bulk modulus was typically 6% from the measured one (167 crystals), and the shear modulus 4%, mostly too high (57)."}, "notes": ["The constants are the independent ones, in Voigt's notation, with x along a and y in the plane of a and b.", "The first three moduli are a polycrystal's, as Hill's means of Reuss's and Voigt's bounds, and they give the sound speeds and the Debye temperature. The hydrostatic bulk modulus is a single crystal's, in the limit of zero pressure. The minimum conductivity is Cahill's estimate of what vibrations alone would carry in the same solid fully disordered, at high temperature, and isn't the crystal's.", "An elastically stable crystal can still have unstable vibrations.", "The remaining notes are on the crystal's structure and ground state.", "The gap in r²SCAN is typically 20 to 30% too narrow, by our tests."], "values": {"bulk_modulus_GPa": 72.5, "shear_modulus_GPa": 35.4, "young_modulus_GPa": 91.3, "poisson_ratio": 0.29, "elastically_stable": true, "elastic_constants_GPa": {"C11": 97.8, "C12": 48.2, "C13": 46.9, "C22": 133, "C23": 59.3, "C33": 144, "C44": 37.6, "C55": 36.4, "C66": 40.1, "C15": 5.0, "C25": 3.8, "C35": 31.4, "C46": 9.0}, "density_g_per_cm3": 4.46, "hydrostatic_bulk_modulus_GPa": 69.1, "bulk_modulus_bounds_GPa": [69.1, 75.9], "shear_modulus_bounds_GPa": [33.2, 37.5], "universal_anisotropy_index": 0.74, "bulk_over_shear_modulus": 2.05, "young_moduli_along_x_y_z_GPa": [74.5, 96.3, 87.0], "linear_compressibilities_along_x_y_z_per_TPa": [6.72, 3.21, 4.57], "longitudinal_sound_speed_km_per_s": 5.18, "transverse_sound_speed_km_per_s": 2.82, "mean_sound_speed_km_per_s": 3.14, "debye_temperature_K": 402, "minimum_lattice_thermal_conductivity_W_per_m_K": 1.1}, "structure": {"cell": {"a": 6.479, "b": 7.114, "c": 7.414, "beta": 117.75}, "sites": [["Li", "4e", 0.0957, 0.071, 0.1974], ["Ba", "4e", 0.3239, 0.6394, 0.1644], ["B", "4e", 0.2104, 0.1635, 0.9172], ["O", "4e", 0.0136, 0.1624, 0.7277], ["O", "4e", 0.2566, 0.0054, 0.0381], ["O", "4e", 0.354, 0.1818, 0.4758]], "relaxed_in": "r²SCAN", "starting_structure": "a measured one from the Crystallography Open Database"}, "ground_state": {"method": "r²SCAN", "program": "dft", "energy_above_hull_meV_per_atom": 0, "magnetic_order": "none"}, "run_times": {"this_property": ["r²SCAN relaxation in a fixed cell for the elastic constants, 9 runs (24 atoms, 72 k-points): from 11 s (3 steps) to 27 s (5 steps) on 16 vCPUs (AMD EPYC), summing to 3.0 min."]}}